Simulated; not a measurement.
{"material": "amorphous Ta₀.₈Y₀.₂O₂.₃ on Si", "family": "amorphous insulators on silicon, germanium and other cubic channels", "design": {"channel": "Si", "host": "Ta", "guest": "Y", "share": 0.2, "nitrogen": 0}, "what": "one cell of amorphous Ta₀.₈Y₀.₂O₂.₃", "formula": "Ta24Y6O69", "method": "Quenched from the melt with the learned potential PET-MAD, which also gave the vibrations, and relaxed with its cell in r²SCAN (our DFT code). The gap with vibrations is from one snapshot, so its difference from the gap at rest is noisy. A gap is at Γ. It passes over one filled level for every 20 anions, and up to as many empty ones that are spread over fewer than ten atoms. The optical permittivity is from r²SCAN in VASP.", "check_against_measurements": {"summary": "This method failed its check, against internal photoemission from one group on 12 channels and photoemission from seven groups on silicon. Between channels, a change in the insulator's conduction edge over the channel's valence edge was 0.68 eV off (root mean square), where 0.5 was allowed and predicting no change gives 0.70. A change of insulator was 0.69 eV off for electrons, against 0.64, and 0.87 for holes, against 0.92. Without silica, both were about twice as far off as predicting no change. Against internal photoemission, the conduction edges of insulators other than silica lay 0.5 eV too low on silicon, on average, and 0.5 eV too high on germanium. Barriers for holes were 0.7 eV too high on average, and Al₂O₃'s and HfO₂'s on silicon 0.9 to 2.3 eV too high. Nine of the alloy channels weren't compared, SiGe among them. The channel's gap, which the barrier for electrons subtracts, is unchecked, as are the density, the permittivity and the bonds.", "properties": {}}, "caveats": ["By our own rule, a cell is partly crystallised if its cations' strongest Bragg peak is over half a perfect crystal's. Glassy ones have 0.15 to 0.4 of it, and some lie between.", "The hybrid's gaps of these glasses can miss those of real films by about 2 eV either way. Silica's is 9.9 eV against a measured 8.9 (Afanas'ev and Stesmans, 2000)."], "quench_ps": 14.1, "partly_crystallised": false, "density_g_cm3": 7.351, "optical_permittivity_zz": 4.215, "gap_ev": {"r2scan": 4.0, "hse06": 5.084, "dielectric_dependent_pbe0": 5.732, "dielectric_dependent_pbe0_with_vibrations": 5.415}, "cations": {"Ta": {"anions_around": 5.875, "median_bond_angstrom": 1.976}, "Y": {"anions_around": 7.0, "median_bond_angstrom": 2.301}}, "largest_force_left_ev_angstrom": 0.794, "structure_from_learned_potential": {"lattice_angstrom": [[11.312, 0.0, 0.0], [0.0, 11.312, 0.0], [0.0, 0.0, 11.312]], "sites_fractional": [["Ta", 0.4117, 0.0289, 0.2092], ["O", 0.0819, 0.0846, 0.2333], ["O", 0.8159, 0.3801, 0.3477], ["O", 0.097, 0.3948, 0.9217], ["Ta", 0.3352, 0.6933, 0.104], ["Ta", 0.741, 0.9313, 0.6395], ["Y", 0.1538, 0.3625, 0.7377], ["Ta", 0.5727, 0.2287, 0.009], ["O", 0.2768, 0.0411, 0.0838], ["O", 0.3353, 0.8867, 0.7753], ["O", 0.4793, 0.6167, 0.064], ["Ta", 0.3806, 0.2889, 0.3855], ["O", 0.7789, 0.9191, 0.8079], ["O", 0.7503, 0.79, 0.0168], ["O", 0.0194, 0.0138, 0.699], ["Y", 0.6672, 0.4651, 0.4918], ["Ta", 0.6608, 0.8162, 0.8729], ["O", 0.7261, 0.2072, 0.9671], ["Ta", 0.398, 0.1799, 0.7459], ["O", 0.4087, 0.7985, 0.4242], ["O", 0.5202, 0.8866, 0.9204], ["O", 0.4067, 0.8686, 0.1162], ["O", 0.7782, 0.6085, 0.3787], ["O", 0.7807, 0.1015, 0.6423], ["O", 0.7375, 0.977, 0.1623], ["Ta", 0.939, 0.1435, 0.6389], ["O", 0.1591, 0.5771, 0.7585], ["O", 0.5849, 0.4627, 0.7084], ["Y", 0.901, 0.2943, 0.9803], ["Ta", 0.9072, 0.2435, 0.3204], ["Ta", 0.2474, 0.7772, 0.3525], ["O", 0.381, 0.1919, 0.2501], ["O", 0.5204, 0.3321, 0.455], ["O", 0.3774, 0.6658, 0.2657], ["Ta", 0.0795, 0.526, 0.0148], ["Ta", 0.8456, 0.8506, 0.14], ["O", 0.9776, 0.2669, 0.7338], ["Ta", 0.2854, 0.6982, 0.7761], ["O", 0.1965, 0.6327, 0.4152], ["O", 0.2301, 0.5623, 0.0773], ["Ta", 0.1012, 0.0398, 0.0754], ["O", 0.0029, 0.6435, 0.5895], ["O", 0.5083, 0.089, 0.0688], ["O", 0.7433, 0.5156, 0.1244], ["O", 0.18, 0.9674, 0.9123], ["O", 0.6477, 0.9472, 0.4957], ["Ta", 0.5807, 0.4817, 0.1059], ["O", 0.0002, 0.5524, 0.3466], ["O", 0.6314, 0.8019, 0.2991], ["O", 0.9808, 0.9175, 0.0735], ["O", 0.1084, 0.8561, 0.4089], ["O", 0.7919, 0.4803, 0.6345], ["Y", 0.9455, 0.7387, 0.4312], ["O", 0.2845, 0.2, 0.4792], ["O", 0.2209, 0.1541, 0.733], ["Ta", 0.8543, 0.5412, 0.2505], ["Ta", 0.4818, 0.4375, 0.8334], ["O", 0.8573, 0.4476, 0.8724], ["O", 0.5294, 0.254, 0.8341], ["O", 0.562, 0.5353, 0.2691], ["O", 0.3004, 0.9642, 0.318], ["O", 0.9719, 0.464, 0.1218], ["O", 0.0255, 0.6521, 0.9301], ["O", 0.8522, 0.8779, 0.3198], ["O", 0.9913, 0.1579, 0.4833], ["O", 0.1238, 0.8044, 0.746], ["Ta", 0.3575, 0.9358, 0.9559], ["O", 0.634, 0.663, 0.8305], ["Ta", 0.0124, 0.6772, 0.7446], ["Ta", 0.1348, 0.4657, 0.4063], ["O", 0.4559, 0.3781, 0.0026], ["Ta", 0.7074, 0.9761, 0.3331], ["O", 0.5466, 0.0263, 0.3017], ["Ta", 0.1833, 0.9812, 0.7369], ["O", 0.8493, 0.6704, 0.7764], ["O", 0.2896, 0.4225, 0.3477], ["O", 0.3826, 0.5727, 0.8361], ["Y", 0.4425, 0.8919, 0.5921], ["O", 0.6035, 0.3179, 0.1495], ["O", 0.3546, 0.7125, 0.6366], ["Y", 0.1585, 0.0548, 0.415], ["O", 0.5687, 0.6288, 0.4979], ["O", 0.8886, 0.2352, 0.165], ["O", 0.0415, 0.1578, 0.9884], ["O", 0.1286, 0.4209, 0.5589], ["O", 0.2988, 0.7651, 0.9475], ["O", 0.8598, 0.8462, 0.5747], ["O", 0.8992, 0.6956, 0.1932], ["Ta", 0.531, 0.6867, 0.3527], ["O", 0.386, 0.084, 0.8772], ["O", 0.7915, 0.1188, 0.3638], ["Ta", 0.7467, 0.5285, 0.7849], ["O", 0.2014, 0.7729, 0.1922], ["O", 0.6315, 0.4655, 0.9267], ["O", 0.3523, 0.3509, 0.7408], ["O", 0.2423, 0.9646, 0.5829], ["O", 0.4642, 0.0882, 0.6341], ["O", 0.6024, 0.8508, 0.6976], ["O", 0.0573, 0.3273, 0.3389]]}, "structure_after_r2scan": {"lattice_angstrom": [[10.994, -0.207, 0.086], [-0.207, 10.894, -0.161], [0.086, -0.161, 11.286]], "sites_fractional": [["Ta", 0.4311, 0.0378, 0.2185], ["O", 0.0756, 0.0924, 0.2516], ["O", 0.8317, 0.3572, 0.3356], ["O", 0.1009, 0.4247, 0.9338], ["Ta", 0.3122, 0.7103, 0.1052], ["Ta", 0.7733, 0.9193, 0.6507], ["Y", 0.1726, 0.4031, 0.7552], ["Ta", 0.5562, 0.2297, 0.9603], ["O", 0.2853, 0.0538, 0.1002], ["O", 0.3383, 0.9107, 0.7795], ["O", 0.449, 0.611, 0.07], ["Ta", 0.4119, 0.3159, 0.4038], ["O", 0.8022, 0.8786, 0.8132], ["O", 0.7333, 0.747, 0.0031], ["O", 0.0188, 0.057, 0.6925], ["Y", 0.7005, 0.4691, 0.5118], ["Ta", 0.649, 0.7842, 0.8629], ["O", 0.7188, 0.2136, 0.932], ["Ta", 0.4111, 0.2021, 0.7036], ["O", 0.4049, 0.7957, 0.4347], ["O", 0.5382, 0.8974, 0.9159], ["O", 0.4136, 0.8779, 0.1237], ["O", 0.7853, 0.5978, 0.3793], ["O", 0.7821, 0.0942, 0.6619], ["O", 0.7467, 0.94, 0.1477], ["Ta", 0.9251, 0.1976, 0.648], ["O", 0.1197, 0.6042, 0.7424], ["O", 0.6082, 0.488, 0.6955], ["Y", 0.9164, 0.2757, 0.9766], ["Ta", 0.9307, 0.2116, 0.301], ["Ta", 0.2398, 0.8015, 0.3609], ["O", 0.3972, 0.2068, 0.2732], ["O", 0.5647, 0.3317, 0.4611], ["O", 0.341, 0.6661, 0.2695], ["Ta", 0.0196, 0.5498, 0.0092], ["Ta", 0.8579, 0.8148, 0.1084], ["O", 0.996, 0.2788, 0.7755], ["Ta", 0.2601, 0.7145, 0.7837], ["O", 0.1654, 0.6607, 0.4392], ["O", 0.1744, 0.6108, 0.0689], ["Ta", 0.1114, 0.0433, 0.0876], ["O", 0.944, 0.6025, 0.5964], ["O", 0.5037, 0.0852, 0.0607], ["O", 0.7163, 0.52, 0.1443], ["O", 0.1945, 0.9924, 0.9174], ["O", 0.7282, 0.8941, 0.4859], ["Ta", 0.5563, 0.4773, 0.1027], ["O", 0.0052, 0.5486, 0.3346], ["O", 0.6172, 0.7727, 0.2938], ["O", 0.9899, 0.9133, 0.0555], ["O", 0.1005, 0.8857, 0.4206], ["O", 0.8091, 0.3608, 0.66], ["Y", 0.9564, 0.7253, 0.437], ["O", 0.3309, 0.221, 0.5167], ["O", 0.2383, 0.1758, 0.7457], ["Ta", 0.8537, 0.5099, 0.2489], ["Ta", 0.4762, 0.4764, 0.817], ["O", 0.876, 0.46, 0.9067], ["O", 0.544, 0.2867, 0.7888], ["O", 0.5102, 0.5, 0.267], ["O", 0.3115, 0.9816, 0.3354], ["O", 0.9522, 0.4266, 0.1199], ["O", 0.9792, 0.6813, 0.9082], ["O", 0.8663, 0.827, 0.2851], ["O", 0.9922, 0.1854, 0.4953], ["O", 0.1115, 0.8258, 0.7465], ["Ta", 0.378, 0.9666, 0.9565], ["O", 0.5348, 0.6547, 0.8406], ["Ta", 0.9689, 0.6998, 0.7319], ["Ta", 0.136, 0.4696, 0.4194], ["O", 0.438, 0.3843, 0.9643], ["Ta", 0.7245, 0.9357, 0.319], ["O", 0.5693, 0.0174, 0.3086], ["Ta", 0.1752, 0.0021, 0.7426], ["O", 0.7911, 0.6367, 0.7686], ["O", 0.3087, 0.4513, 0.3984], ["O", 0.3168, 0.5563, 0.8356], ["Y", 0.4437, 0.8903, 0.6056], ["O", 0.5724, 0.307, 0.1163], ["O", 0.3488, 0.7118, 0.6513], ["Y", 0.1656, 0.0812, 0.4386], ["O", 0.5583, 0.605, 0.4905], ["O", 0.8836, 0.1932, 0.151], ["O", 0.075, 0.173, 0.0067], ["O", 0.1111, 0.4146, 0.5672], ["O", 0.3055, 0.7855, 0.9481], ["O", 0.9138, 0.827, 0.6157], ["O", 0.9212, 0.6532, 0.1417], ["Ta", 0.5036, 0.6643, 0.3548], ["O", 0.4254, 0.1185, 0.8678], ["O", 0.8213, 0.0824, 0.354], ["Ta", 0.757, 0.4675, 0.7911], ["O", 0.191, 0.811, 0.2017], ["O", 0.6357, 0.463, 0.9211], ["O", 0.3721, 0.3821, 0.6988], ["O", 0.2488, 0.9822, 0.5912], ["O", 0.4966, 0.0861, 0.6233], ["O", 0.6194, 0.8399, 0.6891], ["O", 0.0832, 0.3241, 0.3337]]}, "run_times": ["r²SCAN and HSE06 on the channel's crystal in our DFT code (8 atoms): 26 s on 16 vCPUs (Intel Xeon).", "melt, quench and vibrations of the glass with PET-MAD, 6 runs (99 atoms): 1,159 to 2,492 s each on 4 vCPUs (AMD EPYC, Intel Xeon).", "r²SCAN relaxation of the glass in our DFT code, 6 runs (99 atoms): 208 to 518 s each on 16 vCPUs (AMD EPYC, Intel Xeon).", "levels of the glass in our DFT code, once with HSE06 and twice with dielectric-dependent PBE0, 6 runs (99 atoms): 199 to 825 s each on 16 vCPUs (AMD EPYC, Intel Xeon).", "melt and quench of the insulator on the channel with PET-MAD, 10 runs (216 atoms): 879 to 1,238 s each on 16 vCPUs (AMD EPYC).", "r²SCAN relaxation of the stack in our DFT code, 10 runs (216 atoms): 100 to 479 s each on 16 vCPUs (Intel Xeon)."]}